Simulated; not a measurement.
{"formula": "CuInW2O8", "space_group": "C2/c", "property": "point defect", "of": {"defect": "F on O's site", "site": ["O", "8f", 0.1292, 0.3178, 0.1024]}, "method": {"name": "r²SCAN supercell at one k-point, searched from several starting structures in PBEsol, relaxed in VASP, given its energies by single points in our DFT code, corrected for its size, and set against HSE06's band edges", "program": "VASP 6.6.1 for the supercells' structures, with our DFT code for their energies, our DFT code for the band edges and the permittivity, and pydefect 0.10.1 for the correction", "known_error": "Twenty donors' levels were 0.15 eV from measured ones on average, but the seven deeper than 0.1 eV were 0.4 off and the worst 1.4; formation energies were 0.5 eV off for Schottky and Frenkel pairs, nearly all in halides, and a like calculation of neutral oxygen vacancies was 0.8 eV off. All those tests but the oxygen vacancies' had VASP's energies for the supercells, and not our DFT code's. The cells weren't relaxed again in our DFT code, which would usually change the energies only slightly. A capture's relaxation and emission peak are more sensitive to that."}, "notes": ["The remaining notes are on the crystal's structure and ground state.", "r²SCAN puts Cu's and Ag's filled d levels too high, so such a compound's gap is typically 0.8 to 1.5 eV too narrow, and can close."], "caution": "Some of these results are doubtful; see the notes after them.", "structure": {"cell": {"a": 9.583, "b": 11.667, "c": 4.97, "beta": 91.46}, "sites": [["Cu", "4e", 0, 0.1554, 0.25], ["In", "4e", 0, 0.6619, 0.25], ["W", "8f", 0.2412, 0.0883, 0.7474], ["O", "8f", 0.1187, 0.1877, 0.5963], ["O", "8f", 0.1292, 0.3178, 0.1024], ["O", "8f", 0.1454, 0.4474, 0.5618], ["O", "8f", 0.1419, 0.0502, 0.0563]], "relaxed_in": "r²SCAN", "starting_structure": "a measured one from the Crystallography Open Database"}, "values": {"host_band_gap_eV": 1.68, "stable_charges": [1, 0, -1], "transition_levels": [{"charges": "+1/0", "above_valence_band_eV": 1.24, "below_conduction_band_eV": 0.45, "kind": "electron localised at the defect"}, {"charges": "0/-1", "above_valence_band_eV": null, "below_conduction_band_eV": null}], "formation_energy_with_fermi_level_at_valence_band_top_eV": {"+1": 0.38, "0": 1.61, "-1": 3.08}, "formation_energy_with_fermi_level_in_mid_gap_eV": 1.22, "growth_for_these_energies": {"favours_the_defect": "most", "chemical_potentials_from_elements_at_0_K_eV": {"F": -2.95, "O": -1.54}, "in_equilibrium_with": ["elemental Cu", "solid WO₃ from the Materials Project", "solid InOF from the Materials Project"]}, "unpaired_electrons": {"+1": 0, "0": 1, "-1": 0}, "capture_of_a_carrier": {"charge_before": 0, "captures": "hole", "zero_phonon_line_eV": 1.24, "relaxation_energy_eV": 0.39, "mean_phonon_energy_meV": 65, "huang_rhys_factor": 5.9, "classical_barrier_to_nonradiative_capture_eV": 0.47, "emission_peak_if_radiative_eV": 0.85, "emission_width_at_300_K_eV": 0.4}}, "ground_state": {"method": "r²SCAN", "program": "our DFT code", "energy_above_hull_meV_per_atom": 0, "magnetic_order": "none"}, "notes_on_the_results": {"notes": ["Charges from +1 to −1 were calculated, in a supercell of 96 atoms whose images lie 9.9 Å apart. There, at one mean-value k-point, away from Γ, VASP relaxed 13 defect structures with PBEsol, and then, with r²SCAN, the best at each charge that the defect held. A relaxation stops, often at its first step in the second functional, once it is predicted to gain under 4 meV more in the first or 8 meV in the second, and that gain is counted. One that runs out of steps may have up to 50 meV left. The size correction (after Kumagai and Oba) uses a static permittivity of 14 to 22 by axis. Of three sites it is on the one that is lowest at a charge of +1, by 0.17 and 0.18 eV in PBEsol. Its other charges were started only there, and on another site its levels may differ. Of the four sites that O has, only three were calculated.", "Aligned by the mean electrostatic potential, HSE06's valence-band top lies 0.67 eV below r²SCAN's, and its conduction-band bottom 0.21 eV above r²SCAN's, whose gap is 0.80 eV with the supercell's settings. These values leave out spin–orbit coupling, which hardly changes the ground state's gap. Unless it is said below, a deep level stays put while those edges move, so its depth changes by that edge's shift.", "The formation energies and levels are from single points in our DFT code with r²SCAN, at the same k-point, on the structures that VASP relaxed: the perfect cell's and the defect's at charges of +1 and −1, and also as the trapped electron distorts it. The elements' energies are our DFT code's too, as the chemical potentials are. The structures, the spins, the orbitals that decide which states count and the relaxation that follows a capture are VASP's. So are r²SCAN's own gap and band edges above.", "At the level (+1/0) the electron is localised on a single W (one with 1 F and 5 O neighbours). Its energy is taken from the orbital that it fills, in the distorted cell with that orbital empty, since r²SCAN would spread it out, and moves with the conduction-band bottom from r²SCAN to HSE06. The level (0/−1) isn't settled, since if the localised electron comes out too deep, it comes out too near the conduction band. The crossing (+1/−1) doesn't depend on that, and lies 1.35 eV above the valence-band top.", "At a charge of +1, it has 1 W at 2.02 Å and 1 In at 2.20 Å, where O had 1 W at 1.80 Å and 1 In at 2.13 Å. At a charge of −1, it has 1 W at 2.13 Å, 1 In at 2.16 Å and 1 Cu at 2.56 Å, where O had 1 W at 1.80 Å, 1 In at 2.13 Å and 1 Cu at 2.39 Å. At a charge of 0 the defect has the localised electron. 58% of its orbital is on one W, with 7% on another W and 7% on one O nearby. The first W's 5 bonds to O, of 1.79 to 2.13 Å, lengthen by between 0.00 and 0.09 Å, and its bond to F, of 2.02 Å, lengthens by 0.02 Å.", "At a charge of 0 the defect can capture a hole from the valence-band top, which frees 1.24 eV. The atoms then move, by 1.7 amu^½ Å in mass-weighted distance, and give 0.39 eV to phonons, so the emission peaks at 0.85 eV. Of that relaxation, 0.12 eV is the correction for the cell's size, mostly for the ions' polarisation beyond it. The motion and its forces are only those within the cell. By the forces that set off that motion, the phonons' mean energy is 65 meV, and so the Huang–Rhys factor is 5.9. That makes the band 0.37 eV wide at half its height in the cold, and 0.40 eV at 300 K. The two states' parabolas cross 0.47 eV up, which is the classical barrier to capture without light. Any error in HSE06's gap passes into these energies. Stiff modes rule the phonons' mean energy, so the Huang–Rhys factor is a lower bound. In our tests in GaN, this method's emission peaks were 0.15 to 0.9 eV too low.", "At a charge of −1 the extra electrons spread widely from each of the search's usual starting structures that settled in PBEsol, whose conduction band lies too low. So four distorted starting structures were relaxed again at a k-point where that band lies 0.30 eV higher. The lowest structure that kept those electrons localised was relaxed in r²SCAN at the usual k-point, and kept them there too.", "These numbers aren't settled, and are only for information. Counted from the valence-band top, the runs put the level (0/−1) at 1.46 eV.", "F₂ and O₂ are taken as no richer than at 1000 K and 1 bar, and all else is at 0 K. The supercell's shape and volume were held, and the strain around this F reaches its images, so the formation energies may be too high or too low.", "The charge 0 is stable by only 0.11 eV, which is within this method's error, so it may not be stable at all. Only the nearest neighbours are listed, so longer bonds may be left out."]}, "run_times": {"this_property": ["Our DFT code, r²SCAN single point (24 atoms, 36 k-points): 14 s on 4 vCPUs (AMD EPYC).", "Our DFT code, HSE06 single point with band energies (24 atoms, 54 k-points, bands at 4 k-points): 4.3 min on 16 vCPUs (AMD EPYC).", "Our DFT code, r²SCAN single point with band energies (24 atoms, 90 k-points, bands at 4 k-points): 10 s on 16 vCPUs (AMD EPYC).", "Our DFT code, r²SCAN DFPT Γ-point phonons, permittivity and Born charges with their ground state (24 atoms, 80 k-points, further k-points of its own for the field's response): 4.9 min on 16 vCPUs (AMD EPYC).", "pydefect, finite-size charge corrections, 18 runs: 2 to 4 s each on 4 vCPUs, summing to 42 s.", "Our DFT code, r²SCAN single point, 4 runs (96 atoms, 1 k-point): from 34 s to 3.9 min (both of those: charged cell) on 4 vCPUs (Intel Xeon), summing to 6.6 min.", "Our DFT code, r²SCAN single point with band energies (24 atoms, 90 k-points, bands at 14 k-points): 28 s on 4 vCPUs (Intel Xeon).", "Its runs, timed or not, include those on the perfect crystal, and any on an element, but not those behind its hull of competing phases."]}}